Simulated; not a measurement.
{"formula": "Zr2As2TeS", "space_group": "Imm2", "property": "electric field gradients and quadrupole couplings", "method": {"name": "r²SCAN", "program": "dft", "known_error": "In our tests on 74 crystals, 83 quadrupole couplings of various elements lay typically 10% from the measured ones, and within 25% four times in five, though small ones can be far off."}, "notes": ["The gradients are for atoms at rest. Vzz is the tensor's principal value of largest size. A coupling is the size of eQVzz/h, for the isotope's tabulated quadrupole moment Q (Stone, IAEA, INDC(NDS)-0833, 2021). A site's number counts its element's sites in the structure's order.", "Spin–orbit coupling is left out, which can move the gradients at and beside Te. In our tests it moved some heavy elements' by next to nothing, and Bi's in Bi₂Se₃ by over half.", "At Zr1, Zr2, Te and S, a coarser mesh of k-points may change the gradient by up to a quarter, or by 0.04 × 10²¹ V/m² where it is small."], "caution": "The crystal's structure or ground state is in some doubt; see the notes after the results.", "structure": {"cell": {"a": 3.683, "b": 5.32, "c": 13.068}, "sites": [["Zr", "2a", 0, 0, 0], ["Zr", "2a", 0, 0, 0.2559], ["As", "4d", 0, 0.2387, 0.625], ["Te", "2b", 0, 0.5, 0.3323], ["S", "2b", 0, 0.5, 0.9081]], "relaxed_in": "r²SCAN", "starting_structure": "a calculated one from the Open Quantum Materials Database"}, "values": {"sites": {"Zr1": {"Vzz_1e21_V_per_m2": 6.96, "asymmetry": 0.64, "isotope": "91Zr", "quadrupole_coupling_size_MHz": 29.6, "highest_NQR_line_MHz": 8.32}, "Zr2": {"Vzz_1e21_V_per_m2": 2.71, "asymmetry": 0.37, "isotope": "91Zr", "quadrupole_coupling_size_MHz": 11.5, "highest_NQR_line_MHz": 3.37}, "As": {"Vzz_1e21_V_per_m2": 22.2, "asymmetry": 0.32, "Vzz_axis": "along b (towards a neighbouring As)", "isotope": "75As", "quadrupole_coupling_size_MHz": 167, "highest_NQR_line_MHz": 84.9}, "Te": {"Vzz_1e21_V_per_m2": 13.9, "asymmetry": 0.46}, "S": {"Vzz_1e21_V_per_m2": -0.93, "asymmetry": 0.73, "isotope": "33S", "quadrupole_coupling_size_MHz": 1.57, "highest_NQR_line_MHz": 0.849}}}, "ground_state": {"method": "r²SCAN", "program": "dft", "energy_above_hull_meV_per_atom": 90, "magnetic_order": "none"}, "notes_on_the_results": {"notes": ["By Löwdin's projections, As's p orbital along the axis of Vzz holds 0.97 electrons, and the two across it 1.32 each on average. These counts move charge from anions to cations, so they compare only between sites with like neighbours, and to about 0.03 electron. In our tests such counts followed large changes of a gradient, but not always those of about 10%.", "The remaining notes are on the crystal's structure and ground state.", "The ground state's bands, in r²SCAN, touch or overlap only slightly, and that functional can close a real gap."]}, "run_times": {"this_property": ["r²SCAN single point with electric field gradients, 2 runs (6 atoms): 13 s (1,600 k-points) and 40 s (3,072 k-points) on 16 vCPUs.", "r²SCAN single point (6 atoms, 800 k-points): 30 s on 4 vCPUs (AMD EPYC).", "Together these used 16 vCPU-minutes."]}}